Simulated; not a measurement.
{"step": "Al(N(CH3)2)(C2H5)* → Al(N(CH3)2)* + C2H5*", "face": "Al₃Ta(110)", "about": "Part of a network of reactions for the thermal atomic layer deposition of Al3Ta on itself. The slab was cut from the crystal at rev-vdW-DF2's lattice (a = 3.846, c = 8.550 Å), and is 8.1 Å thick, with its lowest 57% of atoms held and Al outermost. In rev-vdW-DF2 it had the lowest surface energy of 23 endings of 9 low-index faces that aren't polar, each in its smallest cell, at chemical potentials midway between those of the film's equilibria with its two neighbouring solids. In rev-vdW-DF2's tests of this slab with Cl, CO and an adatom, a finer k-mesh than the energies' moved an energy of adsorption by up to 0.01 eV (0.7%), a wider cell (where the site was the same) by 0.01 eV (0.6%), and more held layers by 0.04 eV (2.3%), where the percentages are of those energies' mean size.", "method": "Plane-wave PAW DFT in our DFT code. rev-vdW-DF2 made the structures and vibrations, from starts that learned potentials proposed, and r²SCAN+rVV10, optB88-vdW and RPBE are single points on those structures. optB88-vdW is close kin to rev-vdW-DF2, so their agreement shows little, and RPBE has no dispersion, so it binds large fragments too weakly. A star marks what is adsorbed. Each fragment is alone in its cell on a clean face, where a film that grows is crowded and rough. Energies are electronic, with no zero-point energy unless they say so. The slab is Al66Ta18, with its lowest 48 atoms held, in a cell of 1.40 nm² by 25 Å, with a dipole correction. Its k-mesh is 2×2 shifted for structures and 3×3 for energies, which are extrapolated from a Gaussian smearing of 0.2 eV. Each energy had a search for lower electronic states. rev-vdW-DF2's also tested for a magnet, and the other methods have spin only where it found one. Wavenumbers are with the slab held still, so by the reduced mass the stretch of a bond to one of its atoms is too low, by up to about half where that atom is much the lighter. Reactants and products are each at their lowest found, and apart, from runs that aren't among those timed here. Atoms count as bonded within 1.22 times the sum of their covalent radii plus 0.1 Å, and hollows of different stacking aren't told apart.", "search": "The learned potential PET-MAD began 18 scans and 40 guesses with the bonds half made, and refined the lowest, which it also tried at 24 other places. Another learned potential climbed from 32 copies of the lowest tops. DFT tried 4 of the lowest paths, and a lower one may exist. Moves between sites and conformers are taken to be faster than the step. One calculator jumped between all these structures, which is the likely cause of any warning on its trajectory's energy.", "known_errors": ["Against 15 barriers of small molecules on Ru, Rh, Ir and NiAl, derived from measurements (three are those of functionals that match molecular beams, one of them RPBE), the mean absolute error was 0.41 eV (46% of the mean size) in rev-vdW-DF2, 0.50 (55%) in r²SCAN+rVV10, 0.35 (39%) in optB88-vdW and 0.16 (18%) in RPBE. On average rev-vdW-DF2 put the 7 from the gas 0.56 eV (77%) too low, the 5 splittings on the surface 0.29 eV (31%) too low and the 3 recombinations 0.28 eV (22%) too high. In rev-vdW-DF2, 29 differences between them of over 0.2 eV (0.87 on average) were 58% off, and 86% had the right sign. So rev-vdW-DF2 missed our pass mark (0.2 eV and 25%, with differences under 50% off and 85% right in sign). RPBE met it. Trends between faces are barely tested. No measured case had a halogen, a precursor or a large ligand, or was on Mo or a silicide.", "In all 26 whole reactions that were checked against tabulated enthalpies (of metal halides, carbonyls and RuO₄), all four methods put the way from the gaseous precursor to the film too far uphill, by a mean 1.6 to 1.9 eV a molecule (47% to 57% of the mean size). Their spread doesn't show this error, and how it's shared among the steps is unknown.", "A random 162 steps were searched again on PET-MAD alone, about three times as hard and from another seed. In rev-vdW-DF2 its top was over 0.1 eV lower (about 14% of a typical barrier) in 24, and that much higher in 11. Only 10 of the lower ones were converged saddles that lead to the products, and those were at most 0.5 eV lower.", "As a test of the program alone, VASP made r²SCAN+rVV10 single points on the same structures for 1099 steps of smaller fragments without spin. Its barriers differed from our DFT code's by a mean 0.004 eV (0.6% of their mean size), and by at most 0.03."], "outcome": "The top is a saddle that was converged on DFT's forces, with a negative curvature along its mode. DFT relaxations from its two sides gave the structures before and after it. Those could stop at 0.05 eV/Å, so either may be a shelf and no true minimum.", "top_above_the_reactants_eV": {"rev-vdW-DF2": 1.03, "r²SCAN+rVV10": 1.1, "optB88-vdW": 1.04, "RPBE": 0.85, "range": "0.25 eV, 25% of their mean size (0.07 eV without RPBE)"}, "reaction_energy_eV": {"rev-vdW-DF2": 0.79, "r²SCAN+rVV10": 0.96, "optB88-vdW": 0.79, "RPBE": 0.71, "range": "0.25 eV, 31% of their mean size (0.17 eV without RPBE)", "signs": "agree"}, "rates": {"about": "By transition-state theory, at kT/h over the highest in free energy of the top and the two sides, with no tunnelling, diffusion or count of equivalent paths. Where two fragments meet, a constant is per site, and is to be multiplied by both coverages. The adsorbate's atoms vibrate harmonically on a rigid slab, with imaginary modes and those under 50 cm⁻¹ raised to that, which understates the entropy of what is loosely bound.", "°C": [200, 300, 400], "forward": {"rev-vdW-DF2_zero_point_change_to_the_top_eV": -0.05, "rev-vdW-DF2_prefactor_over_the_top_at_300_°C_per_s": "4.2e+13", "log10_rate_constant_per_s": {"rev-vdW-DF2": [3.1, 5.0, 6.3], "r²SCAN+rVV10": [2.3, 4.4, 5.8], "optB88-vdW": [3.0, 4.9, 6.2], "RPBE": [5.0, 6.6, 7.6], "range": [2.7, 2.2, 1.8], "range_without_RPBE": [0.8, 0.6, 0.5]}}, "backward": {"rev-vdW-DF2_zero_point_change_to_the_top_eV": -0.04, "rev-vdW-DF2_prefactor_over_the_top_at_300_°C_per_s": "3.9e+13", "log10_rate_constant_per_s": {"rev-vdW-DF2": [11.3, 11.8, 12.1], "r²SCAN+rVV10": [12.4, 12.6, 12.8], "optB88-vdW": [11.2, 11.7, 12.0], "RPBE": [12.4, 12.6, 12.8], "range": [1.2, 0.9, 0.8], "range_without_RPBE": [1.2, 0.9, 0.8]}}}, "in_rev-vdW-DF2": {"apart": {"Al(N(CH3)2)(C2H5)*": "Al to 4 Al and 1 Ta; N to 1 Al", "Al(N(CH3)2)*": "Al to 4 Al and 1 Ta; N to 1 Al", "C2H5*": "C to 1 Al"}, "along_the_path": {"before": {"eV_against_the_top_on_the_structures_mesh": -1.03, "parting_Al1–C2_Å": 1.99, "bonded": "Al to 4 Al and 1 Ta; N to 1 Al"}, "top": {"eV_against_the_top_on_the_structures_mesh": 0.0, "parting_Al1–C2_Å": 2.72, "bonded": "Al to 4 Al and 1 Ta; C to 1 Al"}, "after": {"eV_against_the_top_on_the_structures_mesh": 0.0, "parting_Al1–C2_Å": 3.01, "bonded": "Al to 4 Al and 1 Ta; C to 1 Al"}}, "at_the_top": {"bonds_to_the_slab_Å": {"Al1–Ta(s)": [2.58], "Al1–Al(s)": [2.82, 2.84, 2.92, 3.01], "C2–Al(s)": [2.08]}, "own_bonds_Å": {"C2–C5": 1.53, "Al1–N13": 1.8, "C9–N13": 1.45, "N13–C14": 1.45}, "bader_charge_e": -0.48, "bader_charges_e": {"Al1": 1.06, "C2": -0.69, "C5": 0.03, "C9": 0.34, "N13": -1.41, "C14": 0.35}, "work_function_eV": {"clean": 4.01, "with_it": 3.68}, "d_band_centre_of_the_bonded_atoms_when_clean_eV": 0.47, "largest_move_of_a_slab_atom_Å": 0.28, "wavenumbers_cm-1": "7 46 51 55 70 77 97 144 166 179 217 225 236 243 287 377 399 543 633 865 924 965 975 1050 1073 1120 1149 1151 1190 1252 1361 1389 1394 1412 1418 1419 1422 1441 1446 1464 2856 2861 2885 2893 2897 2906 2907 2942 2953 2959 2964", "structure_Å": "Al1 0.00 0.00 1.31; C2 1.44 -2.07 2.34; H3 0.47 -1.89 2.84; H4 1.61 -3.15 2.49; C5 2.55 -1.27 3.04; H6 2.56 -1.44 4.13; H7 3.54 -1.55 2.65; H8 2.45 -0.18 2.88; C9 -1.53 -0.13 3.72; H10 -1.04 -0.57 4.62; H11 -1.98 -0.96 3.14; H12 -2.35 0.52 4.07; N13 -0.58 0.61 2.90; C14 0.02 1.72 3.62; H15 0.61 1.38 4.49; H16 0.69 2.30 2.97; H17 -0.76 2.42 4.00; Ta(s) 0.09 0.08 -1.26; Al(s) 1.50 -2.14 0.26; Al(s) -1.29 2.26 -0.02; Al(s) -1.33 -2.11 -0.04; Al(s) 1.49 2.26 -0.02"}}, "doubts": ["Some of these results are doubtful; see the notes after them."], "notes_on_the_results": {"doubts": ["On a rigid slab the saddle has no imaginary mode, so its lowest one is left out of the rates."]}, "run_times": ["a search for a fragment's poses with the learned potential PET-MAD (101 atoms): 824 s on 16 vCPUs (AMD EPYC).", "a search for a step's saddles with the learned potential PET-MAD (101 atoms): 1,373 s on 16 vCPUs (AMD EPYC).", "rev-vdW-DF2 search for a saddle and its ends in our DFT code, with the learned potential PET-MAD choosing the steps, 2 runs (101 atoms): 143 to 1,007 s each on 16 vCPUs (AMD EPYC).", "rev-vdW-DF2 relaxation of a slab in our DFT code (84 atoms): 35 s on 16 vCPUs (AMD EPYC).", "rev-vdW-DF2 single point on a slab in our DFT code, with a search for lower electronic states, 3 runs (84 to 101 atoms): 18 to 668 s each on 16 vCPUs (AMD EPYC, Intel Xeon).", "r²SCAN+rVV10 single point on a slab in our DFT code, with a search for lower electronic states, 2 runs (84 to 101 atoms): 126 to 207 s each on 16 vCPUs (AMD EPYC, Intel Xeon).", "optB88-vdW single point on a slab in our DFT code, with a search for lower electronic states, 2 runs (84 to 101 atoms): 29 to 50 s each on 16 vCPUs (AMD EPYC).", "RPBE single point on a slab in our DFT code, with a search for lower electronic states, 2 runs (84 to 101 atoms): 28 to 116 s each on 16 vCPUs (AMD EPYC).", "searches for saddles and their ends with a learned potential, and not DFT (101 atoms): 53 s on one shared H100.", "rev-vdW-DF2 force constants of an adsorbate by finite differences in our DFT code, 3 runs (101 atoms): 508 to 707 s each on 16 vCPUs (AMD EPYC, Intel Xeon)."]}